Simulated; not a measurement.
{"material": "amorphous Si₀.₉Al₀.₁O₀.₇₈N₀.₇₈ on 4H-SiC", "family": "amorphous insulators on GaN and silicon carbide", "design": {"channel": "4H-SiC", "host": "Si", "guest": "Al", "share": 0.1, "nitrogen": 0.5}, "what": "one periodic stack of amorphous Si₀.₉Al₀.₁O₀.₇₈N₀.₇₈ and 4H-SiC(0001), with two interfaces", "formula": "Al5C120H24N43O43Si164", "method": "Quenched from the melt with the learned potential PET-MAD, and partly relaxed in r²SCAN with the channel's inner planes held. The barriers use this stack's line-up, HSE06 edges for the channel, and dielectric-dependent PBE0 edges for the vibrating glass. The channel is two mirrored halves, whose backs are capped with hydrogen and face each other across a gap.", "check_against_measurements": {"summary": "Barriers for holes were compared with 18 photoemission values from three groups, mostly of simple oxides on GaN. A change of insulator within one group's values was 0.63 eV off, against 1.03 eV for predicting no change, but among the metal oxides alone it was hardly better than predicting no change. Barriers for electrons failed the same check (1.6 eV off, no better than no change), and oxynitrides, the interface's own dipole and the other properties are unchecked.", "properties": {"barrier for holes": {"bar": "missed, with an error in a change of 0.63 eV, where 0.5 was allowed and predicting no change gives 1.03", "least_change_taken_as_resolved": "0.65 eV"}}, "failed": {"barrier for electrons": "an error in a change of 1.63 eV, against a bar of 0.50 and 1.60 for predicting no change"}}, "known_limit": "Against 12 measured cases on GaN and SiC, ten of this method's conduction edges were within about 0.8 eV, as often high as low. MgO's was about 3 eV too low, and that of an oxide of Al and Ti 1.5 eV too high. So a change in the barrier for electrons between insulators was no better than predicting none.", "caveats": ["By our own rule, a cell is partly crystallised if its cations' strongest Bragg peak is over half a perfect crystal's. Glassy ones have 0.15 to 0.4 of it, and some lie between.", "The hybrid's gaps of these glasses can miss those of real films by about 2 eV either way. Silica's is 9.9 eV against a measured 8.9 (Afanas'ev and Stesmans, 2000), and MgO's barriers on GaN are 2.3 eV for holes and 0.1 for electrons, against a measured 1.2 and 2.8 (Supardan and colleagues, 2019)."], "against_photoemission": "This very pair wasn't compared. In the check's SiO₂ on 4H-SiC, the insulator's conduction edge over the channel's valence edge is 0.13 eV above one group's measured value, and the barrier for holes is 0.88 eV above one group's measured value. Nitrogen moves the valence edge, and this design may miss by another amount.", "quench_ps": 13.8, "partly_crystallised": false, "strongest_bragg_peak_of_the_cations": 0.176, "barriers_ev": {"electrons": 2.278, "holes": 0.86}, "r2scan_gap_at_one_k_point_ev": 1.794, "largest_force_left_ev_angstrom": 0.11, "structure_from_learned_potential": {"lattice_angstrom": [[9.228, 5.328, 0.0], [-9.228, 5.328, 0.0], [0.0, 0.0, 46.635]], "sites_fractional": [["Si", 0.0028, 0.5096, 0.5872], ["Si", 0.1602, 0.8365, 0.587], ["Si", 0.0024, 0.0057, 0.5871], ["Si", 0.1686, 0.3348, 0.5855], ["Si", 0.3341, 0.6672, 0.5848], ["Si", 0.3445, 0.1763, 0.5926], ["Si", 0.5068, 0.5074, 0.587], ["Si", 0.6695, 0.8401, 0.5876], ["Si", 0.4905, 0.9883, 0.5889], ["Si", 0.6722, 0.328, 0.5881], ["Si", 0.8278, 0.6674, 0.5858], ["Si", 0.8415, 0.173, 0.5884], ["C", 0.1697, 0.673, 0.574], ["C", 0.3324, 0.0044, 0.5759], ["C", 0.1734, 0.1689, 0.575], ["C", 0.3358, 0.5013, 0.5735], ["C", 0.4996, 0.8322, 0.5738], ["C", 0.5062, 0.3373, 0.5758], ["C", 0.6657, 0.6723, 0.5728], ["C", 0.8366, 0.0053, 0.5743], ["C", 0.6646, 0.1578, 0.5749], ["C", 0.8321, 0.5002, 0.5738], ["C", 0.996, 0.8361, 0.573], ["C", 0.0033, 0.3406, 0.5734], ["Si", 0.1668, 0.6676, 0.5333], ["Si", 0.3334, 0.0021, 0.5345], ["Si", 0.1686, 0.1664, 0.5341], ["Si", 0.3338, 0.5, 0.533], ["Si", 0.5002, 0.8339, 0.5332], ["Si", 0.5008, 0.3334, 0.5345], ["Si", 0.6664, 0.6676, 0.533], ["Si", 0.8339, 0.0011, 0.5337], ["Si", 0.666, 0.1643, 0.5342], ["Si", 0.8325, 0.4993, 0.5336], ["Si", 0.9993, 0.8343, 0.5332], ["Si", 0.9999, 0.3344, 0.5334], ["C", 0.1667, 0.5, 0.5203], ["C", 0.3333, 0.8333, 0.5203], ["C", 0.1667, 1.0, 0.5203], ["C", 0.3333, 0.3333, 0.5203], ["C", 0.5, 0.6667, 0.5203], ["C", 0.5, 0.1667, 0.5203], ["C", 0.6667, 0.5, 0.5203], ["C", 0.8333, 0.8333, 0.5203], ["C", 0.6667, 1.0, 0.5203], ["C", 0.8333, 0.3333, 0.5203], ["C", 0.0, 0.6667, 0.5203], ["C", 0.0, 0.1667, 0.5203], ["Si", 0.1667, 0.5, 0.4797], ["Si", 0.3333, 0.8333, 0.4797], ["Si", 0.1667, 1.0, 0.4797], ["Si", 0.3333, 0.3333, 0.4797], ["Si", 0.5, 0.6667, 0.4797], ["Si", 0.5, 0.1667, 0.4797], ["Si", 0.6667, 0.5, 0.4797], ["Si", 0.8333, 0.8333, 0.4797], ["Si", 0.6667, 1.0, 0.4797], ["Si", 0.8333, 0.3333, 0.4797], ["Si", 0.0, 0.6667, 0.4797], ["Si", 0.0, 0.1667, 0.4797], ["C", 0.1667, 0.6667, 0.4661], ["C", 0.3333, 0.0, 0.4661], ["C", 0.1667, 0.1667, 0.4661], ["C", 0.3333, 0.5, 0.4661], ["C", 0.5, 0.8333, 0.4661], ["C", 0.5, 0.3333, 0.4661], ["C", 0.6667, 0.6667, 0.4661], ["C", 0.8333, 0.0, 0.4661], ["C", 0.6667, 0.1667, 0.4661], ["C", 0.8333, 0.5, 0.4661], ["C", 0.0, 0.8333, 0.4661], ["C", 0.0, 0.3333, 0.4661], ["Si", 0.1667, 0.6667, 0.4257], ["Si", 0.3333, 0.0, 0.4257], ["Si", 0.1667, 0.1667, 0.4257], ["Si", 0.3333, 0.5, 0.4257], ["Si", 0.5, 0.8333, 0.4257], ["Si", 0.5, 0.3333, 0.4257], ["Si", 0.6667, 0.6667, 0.4257], ["Si", 0.8333, 0.0, 0.4257], ["Si", 0.6667, 0.1667, 0.4257], ["Si", 0.8333, 0.5, 0.4257], ["Si", 0.0, 0.8333, 0.4257], ["Si", 0.0, 0.3333, 0.4257], ["C", 1.0, 0.5, 0.4123], ["C", 0.1667, 0.8333, 0.4123], ["C", 0.0, 0.0, 0.4123], ["C", 0.1667, 0.3333, 0.4123], ["C", 0.3333, 0.6667, 0.4123], ["C", 0.3333, 0.1667, 0.4123], ["C", 0.5, 0.5, 0.4123], ["C", 0.6667, 0.8333, 0.4123], ["C", 0.5, 1.0, 0.4123], ["C", 0.6667, 0.3333, 0.4123], ["C", 0.8333, 0.6667, 0.4123], ["C", 0.8333, 0.1667, 0.4123], ["Si", 1.0, 0.5, 0.3717], ["Si", 0.1667, 0.8333, 0.3717], ["Si", 0.0, 0.0, 0.3717], ["Si", 0.1667, 0.3333, 0.3717], ["Si", 0.3333, 0.6667, 0.3717], ["Si", 0.3333, 0.1667, 0.3717], ["Si", 0.5, 0.5, 0.3717], ["Si", 0.6667, 0.8333, 0.3717], ["Si", 0.5, 1.0, 0.3717], ["Si", 0.6667, 0.3333, 0.3717], ["Si", 0.8333, 0.6667, 0.3717], ["Si", 0.8333, 0.1667, 0.3717], ["C", 0.1667, 0.6667, 0.3581], ["C", 0.3333, 0.0, 0.3581], ["C", 0.1667, 0.1667, 0.3581], ["C", 0.3333, 0.5, 0.3581], ["C", 0.5, 0.8333, 0.3581], ["C", 0.5, 0.3333, 0.3581], ["C", 0.6667, 0.6667, 0.3581], ["C", 0.8333, 0.0, 0.3581], ["C", 0.6667, 0.1667, 0.3581], ["C", 0.8333, 0.5, 0.3581], ["C", 0.0, 0.8333, 0.3581], ["C", 0.0, 0.3333, 0.3581], ["H", 0.1667, 0.6667, 0.3352], ["H", 0.3333, 0.0, 0.3352], ["H", 0.1667, 0.1667, 0.3352], ["H", 0.3333, 0.5, 0.3352], ["H", 0.5, 0.8333, 0.3352], ["H", 0.5, 0.3333, 0.3352], ["H", 0.6667, 0.6667, 0.3352], ["H", 0.8333, 0.0, 0.3352], ["H", 0.6667, 0.1667, 0.3352], ["H", 0.8333, 0.5, 0.3352], ["H", 0.0, 0.8333, 0.3352], ["H", 0.0, 0.3333, 0.3352], ["Si", 0.9963, 0.4951, 0.9993], ["Si", 0.1731, 0.8467, 0.9995], ["Si", 0.9855, 0.9896, 0.0002], ["Si", 0.1632, 0.3349, 0.9999], ["Si", 0.3361, 0.6765, 0.9978], ["Si", 0.3347, 0.174, 0.9984], ["Si", 0.5024, 0.5104, 0.9995], ["Si", 0.6655, 0.8413, 0.0024], ["Si", 0.5003, 0.0074, 0.003], ["Si", 0.6679, 0.3392, 0.9978], ["Si", 0.8413, 0.6677, 0.9967], ["Si", 0.8348, 0.1679, 0.0022], ["C", 0.1658, 0.6705, 0.0107], ["C", 0.3355, 0.0099, 0.0144], ["C", 0.1615, 0.1641, 0.0112], ["C", 0.3333, 0.505, 0.0117], ["C", 0.4971, 0.8366, 0.0152], ["C", 0.5006, 0.3403, 0.0119], ["C", 0.6724, 0.6726, 0.0115], ["C", 0.8314, 0.0022, 0.0157], ["C", 0.6692, 0.1745, 0.0134], ["C", 0.8331, 0.502, 0.0125], ["C", 0.0007, 0.8324, 0.0132], ["C", 0.0014, 0.3356, 0.0151], ["Si", 0.1666, 0.6674, 0.0529], ["Si", 0.3332, 0.0018, 0.0544], ["Si", 0.1655, 0.1657, 0.0532], ["Si", 0.3334, 0.5012, 0.0534], ["Si", 0.4988, 0.8333, 0.0547], ["Si", 0.5002, 0.3344, 0.0534], ["Si", 0.6682, 0.6672, 0.0534], ["Si", 0.8333, 0.0004, 0.0551], ["Si", 0.6674, 0.1689, 0.0541], ["Si", 0.8332, 0.5006, 0.0534], ["Si", 0.9998, 0.8324, 0.0538], ["Si", 0.0004, 0.334, 0.0547], ["C", 0.1667, 0.5, 0.0674], ["C", 0.3333, 0.8333, 0.0674], ["C", 0.1667, 1.0, 0.0674], ["C", 0.3333, 0.3333, 0.0674], ["C", 0.5, 0.6667, 0.0674], ["C", 0.5, 0.1667, 0.0674], ["C", 0.6667, 0.5, 0.0674], ["C", 0.8333, 0.8333, 0.0674], ["C", 0.6667, 1.0, 0.0674], ["C", 0.8333, 0.3333, 0.0674], ["C", 0.0, 0.6667, 0.0674], ["C", 0.0, 0.1667, 0.0674], ["Si", 0.1667, 0.5, 0.108], ["Si", 0.3333, 0.8333, 0.108], ["Si", 0.1667, 1.0, 0.108], ["Si", 0.3333, 0.3333, 0.108], ["Si", 0.5, 0.6667, 0.108], ["Si", 0.5, 0.1667, 0.108], ["Si", 0.6667, 0.5, 0.108], ["Si", 0.8333, 0.8333, 0.108], ["Si", 0.6667, 1.0, 0.108], ["Si", 0.8333, 0.3333, 0.108], ["Si", 0.0, 0.6667, 0.108], ["Si", 0.0, 0.1667, 0.108], ["C", 0.1667, 0.6667, 0.1215], ["C", 0.3333, 0.0, 0.1215], ["C", 0.1667, 0.1667, 0.1215], ["C", 0.3333, 0.5, 0.1215], ["C", 0.5, 0.8333, 0.1215], ["C", 0.5, 0.3333, 0.1215], ["C", 0.6667, 0.6667, 0.1215], ["C", 0.8333, 0.0, 0.1215], ["C", 0.6667, 0.1667, 0.1215], ["C", 0.8333, 0.5, 0.1215], ["C", 0.0, 0.8333, 0.1215], ["C", 0.0, 0.3333, 0.1215], ["Si", 0.1667, 0.6667, 0.162], ["Si", 0.3333, 0.0, 0.162], ["Si", 0.1667, 0.1667, 0.162], ["Si", 0.3333, 0.5, 0.162], ["Si", 0.5, 0.8333, 0.162], ["Si", 0.5, 0.3333, 0.162], ["Si", 0.6667, 0.6667, 0.162], ["Si", 0.8333, 0.0, 0.162], ["Si", 0.6667, 0.1667, 0.162], ["Si", 0.8333, 0.5, 0.162], ["Si", 0.0, 0.8333, 0.162], ["Si", 0.0, 0.3333, 0.162], ["C", 1.0, 0.5, 0.1754], ["C", 0.1667, 0.8333, 0.1754], ["C", 0.0, 0.0, 0.1754], ["C", 0.1667, 0.3333, 0.1754], ["C", 0.3333, 0.6667, 0.1754], ["C", 0.3333, 0.1667, 0.1754], ["C", 0.5, 0.5, 0.1754], ["C", 0.6667, 0.8333, 0.1754], ["C", 0.5, 1.0, 0.1754], ["C", 0.6667, 0.3333, 0.1754], ["C", 0.8333, 0.6667, 0.1754], ["C", 0.8333, 0.1667, 0.1754], ["Si", 1.0, 0.5, 0.216], ["Si", 0.1667, 0.8333, 0.216], ["Si", 0.0, 0.0, 0.216], ["Si", 0.1667, 0.3333, 0.216], ["Si", 0.3333, 0.6667, 0.216], ["Si", 0.3333, 0.1667, 0.216], ["Si", 0.5, 0.5, 0.216], ["Si", 0.6667, 0.8333, 0.216], ["Si", 0.5, 1.0, 0.216], ["Si", 0.6667, 0.3333, 0.216], ["Si", 0.8333, 0.6667, 0.216], ["Si", 0.8333, 0.1667, 0.216], ["C", 0.1667, 0.6667, 0.2295], ["C", 0.3333, 0.0, 0.2295], ["C", 0.1667, 0.1667, 0.2295], ["C", 0.3333, 0.5, 0.2295], ["C", 0.5, 0.8333, 0.2295], ["C", 0.5, 0.3333, 0.2295], ["C", 0.6667, 0.6667, 0.2295], ["C", 0.8333, 0.0, 0.2295], ["C", 0.6667, 0.1667, 0.2295], ["C", 0.8333, 0.5, 0.2295], ["C", 0.0, 0.8333, 0.2295], ["C", 0.0, 0.3333, 0.2295], ["H", 0.1667, 0.6667, 0.2524], ["H", 0.3333, 0.0, 0.2524], ["H", 0.1667, 0.1667, 0.2524], ["H", 0.3333, 0.5, 0.2524], ["H", 0.5, 0.8333, 0.2524], ["H", 0.5, 0.3333, 0.2524], ["H", 0.6667, 0.6667, 0.2524], ["H", 0.8333, 0.0, 0.2524], ["H", 0.6667, 0.1667, 0.2524], ["H", 0.8333, 0.5, 0.2524], ["H", 0.0, 0.8333, 0.2524], ["H", 0.0, 0.3333, 0.2524], ["N", 0.36, 0.2543, 0.7836], ["O", 0.0626, 0.763, 0.7667], ["O", 0.3656, 0.5176, 0.8605], ["N", 0.8065, 0.515, 0.7636], ["Si", 0.4242, 0.6772, 0.8732], ["N", 0.2002, 0.6904, 0.666], ["Si", 0.8643, 0.3498, 0.6376], ["N", 0.6653, 0.3618, 0.9597], ["N", 0.0591, 0.9322, 0.924], ["O", 0.665, 0.8596, 0.6221], ["Si", 0.2094, 0.4123, 0.845], ["O", 0.4963, 0.8065, 0.6674], ["N", 0.9494, 0.4169, 0.8111], ["N", 0.3926, 0.1935, 0.6302], ["Si", 0.3013, 0.6703, 0.9272], ["Si", 0.3329, 0.494, 0.6342], ["Si", 0.2443, 0.5384, 0.7454], ["O", 0.8143, 0.7716, 0.772], ["Si", 0.5295, 0.8844, 0.9531], ["N", 0.1168, 0.8211, 0.6225], ["O", 0.0569, 0.2384, 0.7839], ["N", 0.1569, 0.7359, 0.8159], ["Al", 0.0725, 0.5251, 0.6936], ["O", 0.2305, 0.5278, 0.8191], ["N", 0.0868, 0.0847, 0.8734], ["Si", 0.6623, 0.862, 0.6573], ["O", 0.6257, 0.7864, 0.739], ["Si", 0.6853, 0.8948, 0.9015], ["O", 0.1971, 0.894, 0.9656], ["O", 0.3109, 0.4926, 0.6677], ["O", 0.5056, 0.5079, 0.9622], ["N", 0.3682, 0.7126, 0.9614], ["Si", 0.1598, 0.871, 0.7935], ["O", 0.5121, 0.0525, 0.8685], ["O", 0.8592, 0.1763, 0.7174], ["O", 0.3049, 0.814, 0.9158], ["N", 0.8936, 0.9315, 0.7116], ["Si", 0.6645, 0.5961, 0.6455], ["O", 0.1518, 0.5444, 0.9149], ["N", 0.3208, 0.0625, 0.9088], ["N", 0.0532, 0.2054, 0.6756], ["Si", 0.8556, 0.7774, 0.6906], ["Si", 0.9531, 0.3067, 0.7852], ["N", 0.7846, 0.1802, 0.7734], ["N", 0.5404, 0.1882, 0.6741], ["Si", 0.1553, 0.7343, 0.8538], ["N", 0.1854, 0.3363, 0.6224], ["N", 0.8889, 0.2068, 0.6251], ["N", 0.8621, 0.6587, 0.958], ["O", 0.5033, 0.0072, 0.968], ["Al", 0.8624, 0.4772, 0.8372], ["O", 0.0133, 0.5734, 0.8629], ["Si", 0.519, 0.8482, 0.7481], ["O", 0.8509, 0.1637, 0.9676], ["N", 0.0583, 0.3467, 0.8677], ["O", 0.5641, 0.221, 0.7581], ["N", 0.4327, 0.641, 0.9106], ["Si", 0.2169, 0.3514, 0.689], ["Si", 0.437, 0.1483, 0.7839], ["N", 0.9912, 0.5184, 0.6241], ["O", 0.3371, 0.6547, 0.6218], ["N", 0.1164, 0.8689, 0.8634], ["N", 0.8196, 0.0366, 0.8817], ["Si", 0.0413, 0.9624, 0.8438], ["Si", 0.0297, 0.1838, 0.639], ["Si", 0.7486, 0.944, 0.8508], ["Si", 0.9952, 0.179, 0.8858], ["Al", 0.7107, 0.1588, 0.7363], ["N", 0.1763, 0.4462, 0.7137], ["N", 0.5446, 0.1313, 0.8099], ["Al", 0.4399, 0.9817, 0.9022], ["O", 0.3056, 0.7319, 0.8642], ["N", 0.6234, 0.4485, 0.6672], ["N", 0.8778, 0.3977, 0.6728], ["O", 0.5604, 0.9902, 0.7297], ["N", 0.3493, 0.191, 0.9603], ["Si", 0.7833, 0.8, 0.7389], ["O", 0.557, 0.9032, 0.7819], ["O", 0.7211, 0.3187, 0.8521], ["N", 0.0019, 0.0127, 0.6253], ["O", 0.8666, 0.9107, 0.8359], ["N", 0.6002, 0.8079, 0.8677], ["Si", 0.3633, 0.791, 0.6486], ["Si", 0.5591, 0.6051, 0.9255], ["Si", 0.4508, 0.2865, 0.6647], ["N", 0.7106, 0.7412, 0.6679], ["O", 0.5849, 0.5359, 0.7906], ["O", 0.8253, 0.6037, 0.8192], ["Si", 0.9894, 0.6011, 0.753], ["O", 0.7722, 0.0176, 0.6707], ["Si", 0.448, 0.4257, 0.7706], ["N", 0.9735, 0.2677, 0.916], ["O", 0.2133, 0.2793, 0.8314], ["N", 0.8147, 0.6845, 0.6219], ["O", 0.7135, 0.3346, 0.7178], ["Si", 0.523, 0.1405, 0.6387], ["N", 0.5858, 0.9507, 0.9199], ["O", 0.3144, 0.9803, 0.7771], ["O", 0.6527, 0.8585, 0.9681], ["O", 0.7078, 0.0517, 0.8295], ["O", 0.0138, 0.5995, 0.7193], ["O", 0.9278, 0.9372, 0.9674], ["N", 0.9771, 0.7662, 0.6681], ["Si", 0.6581, 0.3895, 0.7455], ["Si", 0.844, 0.4881, 0.9453], ["Si", 0.8965, 0.0834, 0.6963], ["N", 0.4596, 0.9618, 0.6271], ["Si", 0.1519, 0.9878, 0.892], ["O", 0.3352, 0.4791, 0.7628], ["Si", 0.0619, 0.6802, 0.6465], ["O", 0.1406, 0.3353, 0.9649], ["N", 0.5038, 0.53, 0.6243], ["O", 0.3292, 0.2846, 0.6864], ["Si", 0.9836, 0.3022, 0.9511], ["Si", 0.6092, 0.1558, 0.8441], ["O", 0.8772, 0.4628, 0.9117], ["N", 0.1145, 0.9892, 0.8098], ["Si", 0.1164, 0.5637, 0.8044], ["O", 0.5408, 0.4438, 0.9171], ["Al", 0.1768, 0.186, 0.7997], ["Si", 0.7621, 0.614, 0.7886], ["Si", 0.0101, 0.4288, 0.8971], ["Si", 0.8954, 0.8222, 0.9407], ["N", 0.6871, 0.2902, 0.624], ["Si", 0.5061, 0.3513, 0.9478], ["N", 0.9645, 0.4512, 0.9631], ["O", 0.3532, 0.7153, 0.7435], ["Si", 0.2346, 0.0207, 0.9414], ["N", 0.7282, 0.7683, 0.9208], ["N", 0.0925, 0.5165, 0.7666], ["Si", 0.7037, 0.3518, 0.682], ["O", 0.7905, 0.6741, 0.7189], ["Si", 0.651, 0.064, 0.7958], ["Si", 0.9736, 0.8424, 0.6354], ["O", 0.5346, 0.4323, 0.7403]]}, "structure_after_r2scan": {"lattice_angstrom": [[9.228, 5.328, 0.0], [-9.228, 5.328, 0.0], [0.0, 0.0, 46.635]], "sites_fractional": [["Si", 0.0018, 0.5062, 0.5876], ["Si", 0.1594, 0.8324, 0.5873], ["Si", 0.0008, 0.001, 0.5873], ["Si", 0.1665, 0.3305, 0.5859], ["Si", 0.3332, 0.6633, 0.5851], ["Si", 0.3434, 0.1722, 0.5927], ["Si", 0.5057, 0.5035, 0.5873], ["Si", 0.6684, 0.8361, 0.5878], ["Si", 0.4893, 0.9841, 0.589], ["Si", 0.6717, 0.3243, 0.5883], ["Si", 0.8263, 0.6632, 0.586], ["Si", 0.8403, 0.1686, 0.5886], ["C", 0.1694, 0.6696, 0.5742], ["C", 0.3315, 0.0007, 0.576], ["C", 0.1714, 0.1652, 0.575], ["C", 0.3345, 0.4976, 0.5737], ["C", 0.4988, 0.8285, 0.5739], ["C", 0.5054, 0.3343, 0.5759], ["C", 0.6645, 0.6689, 0.573], ["C", 0.8352, 0.0013, 0.5743], ["C", 0.6635, 0.1546, 0.5748], ["C", 0.8316, 0.4973, 0.5739], ["C", 0.9954, 0.8325, 0.5732], ["C", 0.0018, 0.3372, 0.5736], ["Si", 0.1669, 0.6671, 0.5334], ["Si", 0.333, 0.0012, 0.5346], ["Si", 0.1682, 0.1656, 0.5341], ["Si", 0.3336, 0.4994, 0.5331], ["Si", 0.5001, 0.8332, 0.5334], ["Si", 0.5009, 0.333, 0.5345], ["Si", 0.6661, 0.6671, 0.5332], ["Si", 0.8335, 0.0004, 0.5338], ["Si", 0.6657, 0.1635, 0.5341], ["Si", 0.8323, 0.4988, 0.5336], ["Si", 0.999, 0.8337, 0.5333], ["Si", 0.9998, 0.3341, 0.5335], ["C", 0.1667, 0.5, 0.5203], ["C", 0.3333, 0.8333, 0.5203], ["C", 0.1667, 1.0, 0.5203], ["C", 0.3333, 0.3333, 0.5203], ["C", 0.5, 0.6667, 0.5203], ["C", 0.5, 0.1667, 0.5203], ["C", 0.6667, 0.5, 0.5203], ["C", 0.8333, 0.8333, 0.5203], ["C", 0.6667, 1.0, 0.5203], ["C", 0.8333, 0.3333, 0.5203], ["C", 0.0, 0.6667, 0.5203], ["C", 0.0, 0.1667, 0.5203], ["Si", 0.1667, 0.5, 0.4797], ["Si", 0.3333, 0.8333, 0.4797], ["Si", 0.1667, 1.0, 0.4797], ["Si", 0.3333, 0.3333, 0.4797], ["Si", 0.5, 0.6667, 0.4797], ["Si", 0.5, 0.1667, 0.4797], ["Si", 0.6667, 0.5, 0.4797], ["Si", 0.8333, 0.8333, 0.4797], ["Si", 0.6667, 1.0, 0.4797], ["Si", 0.8333, 0.3333, 0.4797], ["Si", 0.0, 0.6667, 0.4797], ["Si", 0.0, 0.1667, 0.4797], ["C", 0.1667, 0.6667, 0.4661], ["C", 0.3333, 0.0, 0.4661], ["C", 0.1667, 0.1667, 0.4661], ["C", 0.3333, 0.5, 0.4661], ["C", 0.5, 0.8333, 0.4661], ["C", 0.5, 0.3333, 0.4661], ["C", 0.6667, 0.6667, 0.4661], ["C", 0.8333, 0.0, 0.4661], ["C", 0.6667, 0.1667, 0.4661], ["C", 0.8333, 0.5, 0.4661], ["C", 0.0, 0.8333, 0.4661], ["C", 0.0, 0.3333, 0.4661], ["Si", 0.1667, 0.6667, 0.4257], ["Si", 0.3333, 0.0, 0.4257], ["Si", 0.1667, 0.1667, 0.4257], ["Si", 0.3333, 0.5, 0.4257], ["Si", 0.5, 0.8333, 0.4257], ["Si", 0.5, 0.3333, 0.4257], ["Si", 0.6667, 0.6667, 0.4257], ["Si", 0.8333, 0.0, 0.4257], ["Si", 0.6667, 0.1667, 0.4257], ["Si", 0.8333, 0.5, 0.4257], ["Si", 0.0, 0.8333, 0.4257], ["Si", 0.0, 0.3333, 0.4257], ["C", 1.0, 0.5, 0.4123], ["C", 0.1667, 0.8333, 0.4123], ["C", 0.0, 0.0, 0.4123], ["C", 0.1667, 0.3333, 0.4123], ["C", 0.3333, 0.6667, 0.4123], ["C", 0.3333, 0.1667, 0.4123], ["C", 0.5, 0.5, 0.4123], ["C", 0.6667, 0.8333, 0.4123], ["C", 0.5, 1.0, 0.4123], ["C", 0.6667, 0.3333, 0.4123], ["C", 0.8333, 0.6667, 0.4123], ["C", 0.8333, 0.1667, 0.4123], ["Si", 1.0, 0.5, 0.3717], ["Si", 0.1667, 0.8333, 0.3717], ["Si", 0.0, 0.0, 0.3717], ["Si", 0.1667, 0.3333, 0.3717], ["Si", 0.3333, 0.6667, 0.3717], ["Si", 0.3333, 0.1667, 0.3717], ["Si", 0.5, 0.5, 0.3717], ["Si", 0.6667, 0.8333, 0.3717], ["Si", 0.5, 1.0, 0.3717], ["Si", 0.6667, 0.3333, 0.3717], ["Si", 0.8333, 0.6667, 0.3717], ["Si", 0.8333, 0.1667, 0.3717], ["C", 0.1667, 0.6667, 0.3581], ["C", 0.3333, 0.0, 0.3581], ["C", 0.1667, 0.1667, 0.3581], ["C", 0.3333, 0.5, 0.3581], ["C", 0.5, 0.8333, 0.3581], ["C", 0.5, 0.3333, 0.3581], ["C", 0.6667, 0.6667, 0.3581], ["C", 0.8333, 0.0, 0.3581], ["C", 0.6667, 0.1667, 0.3581], ["C", 0.8333, 0.5, 0.3581], ["C", 0.0, 0.8333, 0.3581], ["C", 0.0, 0.3333, 0.3581], ["H", 0.1667, 0.6667, 0.3352], ["H", 0.3333, 0.0, 0.3352], ["H", 0.1667, 0.1667, 0.3352], ["H", 0.3333, 0.5, 0.3352], ["H", 0.5, 0.8333, 0.3352], ["H", 0.5, 0.3333, 0.3352], ["H", 0.6667, 0.6667, 0.3352], ["H", 0.8333, 0.0, 0.3352], ["H", 0.6667, 0.1667, 0.3352], ["H", 0.8333, 0.5, 0.3352], ["H", 0.0, 0.8333, 0.3352], ["H", 0.0, 0.3333, 0.3352], ["Si", 0.9961, 0.4925, 0.9995], ["Si", 0.1729, 0.8438, 1.0], ["Si", 0.9856, 0.9873, 0.0004], ["Si", 0.1618, 0.3316, 0.9998], ["Si", 0.3356, 0.6731, 0.9979], ["Si", 0.3344, 0.1709, 0.9988], ["Si", 0.5017, 0.5069, 0.9997], ["Si", 0.6654, 0.8385, 0.0025], ["Si", 0.5003, 0.0043, 0.0029], ["Si", 0.6681, 0.3364, 0.9983], ["Si", 0.8412, 0.6651, 0.9971], ["Si", 0.8344, 0.1652, 0.0022], ["C", 0.1655, 0.6681, 0.0109], ["C", 0.336, 0.0073, 0.0147], ["C", 0.1614, 0.162, 0.0113], ["C", 0.3325, 0.5018, 0.0117], ["C", 0.4968, 0.834, 0.0153], ["C", 0.5006, 0.338, 0.0123], ["C", 0.6715, 0.6699, 0.0116], ["C", 0.8313, 0.9999, 0.0158], ["C", 0.6688, 0.1715, 0.0135], ["C", 0.8333, 0.4997, 0.0129], ["C", 0.0011, 0.8307, 0.0136], ["C", 0.0009, 0.3331, 0.0152], ["Si", 0.1664, 0.6668, 0.0529], ["Si", 0.3335, 0.0015, 0.0544], ["Si", 0.1652, 0.165, 0.0531], ["Si", 0.333, 0.5005, 0.0532], ["Si", 0.4986, 0.8328, 0.0547], ["Si", 0.5001, 0.3339, 0.0534], ["Si", 0.6681, 0.6669, 0.0533], ["Si", 0.8332, 0.0001, 0.055], ["Si", 0.6675, 0.1684, 0.0541], ["Si", 0.8333, 0.5001, 0.0535], ["Si", 0.9998, 0.832, 0.0538], ["Si", 0.0003, 0.3335, 0.0546], ["C", 0.1667, 0.5, 0.0674], ["C", 0.3333, 0.8333, 0.0674], ["C", 0.1667, 1.0, 0.0674], ["C", 0.3333, 0.3333, 0.0674], ["C", 0.5, 0.6667, 0.0674], ["C", 0.5, 0.1667, 0.0674], ["C", 0.6667, 0.5, 0.0674], ["C", 0.8333, 0.8333, 0.0674], ["C", 0.6667, 1.0, 0.0674], ["C", 0.8333, 0.3333, 0.0674], ["C", 0.0, 0.6667, 0.0674], ["C", 0.0, 0.1667, 0.0674], ["Si", 0.1667, 0.5, 0.108], ["Si", 0.3333, 0.8333, 0.108], ["Si", 0.1667, 1.0, 0.108], ["Si", 0.3333, 0.3333, 0.108], ["Si", 0.5, 0.6667, 0.108], ["Si", 0.5, 0.1667, 0.108], ["Si", 0.6667, 0.5, 0.108], ["Si", 0.8333, 0.8333, 0.108], ["Si", 0.6667, 1.0, 0.108], ["Si", 0.8333, 0.3333, 0.108], ["Si", 0.0, 0.6667, 0.108], ["Si", 0.0, 0.1667, 0.108], ["C", 0.1667, 0.6667, 0.1215], ["C", 0.3333, 0.0, 0.1215], ["C", 0.1667, 0.1667, 0.1215], ["C", 0.3333, 0.5, 0.1215], ["C", 0.5, 0.8333, 0.1215], ["C", 0.5, 0.3333, 0.1215], ["C", 0.6667, 0.6667, 0.1215], ["C", 0.8333, 0.0, 0.1215], ["C", 0.6667, 0.1667, 0.1215], ["C", 0.8333, 0.5, 0.1215], ["C", 0.0, 0.8333, 0.1215], ["C", 0.0, 0.3333, 0.1215], ["Si", 0.1667, 0.6667, 0.162], ["Si", 0.3333, 0.0, 0.162], ["Si", 0.1667, 0.1667, 0.162], ["Si", 0.3333, 0.5, 0.162], ["Si", 0.5, 0.8333, 0.162], ["Si", 0.5, 0.3333, 0.162], ["Si", 0.6667, 0.6667, 0.162], ["Si", 0.8333, 0.0, 0.162], ["Si", 0.6667, 0.1667, 0.162], ["Si", 0.8333, 0.5, 0.162], ["Si", 0.0, 0.8333, 0.162], ["Si", 0.0, 0.3333, 0.162], ["C", 1.0, 0.5, 0.1754], ["C", 0.1667, 0.8333, 0.1754], ["C", 0.0, 0.0, 0.1754], ["C", 0.1667, 0.3333, 0.1754], ["C", 0.3333, 0.6667, 0.1754], ["C", 0.3333, 0.1667, 0.1754], ["C", 0.5, 0.5, 0.1754], ["C", 0.6667, 0.8333, 0.1754], ["C", 0.5, 1.0, 0.1754], ["C", 0.6667, 0.3333, 0.1754], ["C", 0.8333, 0.6667, 0.1754], ["C", 0.8333, 0.1667, 0.1754], ["Si", 1.0, 0.5, 0.216], ["Si", 0.1667, 0.8333, 0.216], ["Si", 0.0, 0.0, 0.216], ["Si", 0.1667, 0.3333, 0.216], ["Si", 0.3333, 0.6667, 0.216], ["Si", 0.3333, 0.1667, 0.216], ["Si", 0.5, 0.5, 0.216], ["Si", 0.6667, 0.8333, 0.216], ["Si", 0.5, 1.0, 0.216], ["Si", 0.6667, 0.3333, 0.216], ["Si", 0.8333, 0.6667, 0.216], ["Si", 0.8333, 0.1667, 0.216], ["C", 0.1667, 0.6667, 0.2295], ["C", 0.3333, 0.0, 0.2295], ["C", 0.1667, 0.1667, 0.2295], ["C", 0.3333, 0.5, 0.2295], ["C", 0.5, 0.8333, 0.2295], ["C", 0.5, 0.3333, 0.2295], ["C", 0.6667, 0.6667, 0.2295], ["C", 0.8333, 0.0, 0.2295], ["C", 0.6667, 0.1667, 0.2295], ["C", 0.8333, 0.5, 0.2295], ["C", 0.0, 0.8333, 0.2295], ["C", 0.0, 0.3333, 0.2295], ["H", 0.1667, 0.6667, 0.2524], ["H", 0.3333, 0.0, 0.2524], ["H", 0.1667, 0.1667, 0.2524], ["H", 0.3333, 0.5, 0.2524], ["H", 0.5, 0.8333, 0.2524], ["H", 0.5, 0.3333, 0.2524], ["H", 0.6667, 0.6667, 0.2524], ["H", 0.8333, 0.0, 0.2524], ["H", 0.6667, 0.1667, 0.2524], ["H", 0.8333, 0.5, 0.2524], ["H", 0.0, 0.8333, 0.2524], ["H", 0.0, 0.3333, 0.2524], ["N", 0.3576, 0.2321, 0.7834], ["O", 0.0594, 0.7415, 0.7679], ["O", 0.3712, 0.5032, 0.8606], ["N", 0.8035, 0.4939, 0.7643], ["Si", 0.4237, 0.6607, 0.8737], ["N", 0.2006, 0.6826, 0.6665], ["Si", 0.8649, 0.3437, 0.6377], ["N", 0.6658, 0.359, 0.9605], ["N", 0.0598, 0.9271, 0.9249], ["O", 0.6644, 0.8524, 0.6225], ["Si", 0.2153, 0.3962, 0.8452], ["O", 0.4967, 0.7986, 0.6676], ["N", 0.9484, 0.3966, 0.8123], ["N", 0.3934, 0.1873, 0.6303], ["Si", 0.3, 0.6608, 0.9271], ["Si", 0.3312, 0.4855, 0.6344], ["Si", 0.2418, 0.5198, 0.7462], ["O", 0.8127, 0.7515, 0.7727], ["Si", 0.5271, 0.878, 0.9531], ["N", 0.1151, 0.8138, 0.6228], ["O", 0.0539, 0.2168, 0.7857], ["N", 0.1515, 0.7141, 0.8173], ["Al", 0.0689, 0.5096, 0.6941], ["O", 0.2318, 0.5094, 0.8191], ["N", 0.0832, 0.0682, 0.8737], ["Si", 0.6624, 0.8523, 0.6576], ["O", 0.6228, 0.7631, 0.7403], ["Si", 0.6838, 0.8853, 0.902], ["O", 0.1977, 0.8896, 0.9661], ["O", 0.3079, 0.4824, 0.6679], ["O", 0.5049, 0.5018, 0.9625], ["N", 0.3667, 0.7073, 0.9615], ["Si", 0.1568, 0.85, 0.7946], ["O", 0.503, 0.0323, 0.8679], ["O", 0.8571, 0.1639, 0.7179], ["O", 0.3037, 0.8039, 0.9154], ["N", 0.8908, 0.9182, 0.7126], ["Si", 0.6635, 0.5871, 0.6459], ["O", 0.1481, 0.5354, 0.9155], ["N", 0.3205, 0.0529, 0.9095], ["N", 0.0521, 0.1943, 0.676], ["Si", 0.855, 0.7667, 0.6911], ["Si", 0.95, 0.2849, 0.7865], ["N", 0.7833, 0.1595, 0.7742], ["N", 0.54, 0.1798, 0.674], ["Si", 0.1536, 0.7165, 0.855], ["N", 0.183, 0.3291, 0.6228], ["N", 0.8885, 0.2003, 0.6254], ["N", 0.8633, 0.6545, 0.9587], ["O", 0.5027, 0.002, 0.968], ["Al", 0.8584, 0.456, 0.8376], ["O", 0.0105, 0.5526, 0.8647], ["Si", 0.5181, 0.8276, 0.7489], ["O", 0.8508, 0.1607, 0.9676], ["N", 0.0661, 0.3356, 0.868], ["O", 0.5624, 0.1986, 0.7578], ["N", 0.4297, 0.6277, 0.9111], ["Si", 0.2162, 0.3403, 0.6892], ["Si", 0.4343, 0.1264, 0.7839], ["N", 0.9906, 0.5129, 0.6245], ["O", 0.3369, 0.6479, 0.6223], ["N", 0.1136, 0.8506, 0.8649], ["N", 0.8186, 0.0246, 0.882], ["Si", 0.0384, 0.9431, 0.8447], ["Si", 0.0278, 0.1749, 0.6393], ["Si", 0.7476, 0.9271, 0.8515], ["Si", 0.9943, 0.1686, 0.8859], ["Al", 0.7069, 0.1396, 0.7372], ["N", 0.1737, 0.431, 0.7142], ["N", 0.5443, 0.1133, 0.8099], ["Al", 0.4383, 0.972, 0.9024], ["O", 0.3009, 0.7093, 0.8648], ["N", 0.624, 0.4404, 0.6677], ["N", 0.8776, 0.3876, 0.6731], ["O", 0.5606, 0.969, 0.7303], ["N", 0.3494, 0.1859, 0.9607], ["Si", 0.7825, 0.7822, 0.7397], ["O", 0.5552, 0.8827, 0.7827], ["O", 0.7195, 0.298, 0.8532], ["N", 0.0006, 0.0053, 0.6255], ["O", 0.8638, 0.8905, 0.837], ["N", 0.5992, 0.7943, 0.8687], ["Si", 0.3631, 0.7836, 0.6491], ["Si", 0.5591, 0.5965, 0.9258], ["Si", 0.4515, 0.2788, 0.6648], ["N", 0.7099, 0.7316, 0.6685], ["O", 0.5813, 0.5147, 0.791], ["O", 0.8207, 0.5821, 0.8199], ["Si", 0.9869, 0.5805, 0.7538], ["O", 0.7742, 0.0072, 0.6709], ["Si", 0.4445, 0.4044, 0.7708], ["N", 0.9705, 0.2611, 0.9155], ["O", 0.2213, 0.2632, 0.832], ["N", 0.8123, 0.6771, 0.6222], ["O", 0.7119, 0.3202, 0.7178], ["Si", 0.5227, 0.133, 0.6388], ["N", 0.5839, 0.9418, 0.92], ["O", 0.312, 0.9576, 0.7782], ["O", 0.6513, 0.8554, 0.9684], ["O", 0.7065, 0.0335, 0.83], ["O", 0.0119, 0.5828, 0.7202], ["O", 0.926, 0.9312, 0.9679], ["N", 0.9767, 0.7578, 0.6682], ["Si", 0.6552, 0.3693, 0.746], ["Si", 0.8437, 0.4834, 0.9454], ["Si", 0.896, 0.0714, 0.697], ["N", 0.458, 0.9545, 0.6273], ["Si", 0.1515, 0.9758, 0.8926], ["O", 0.33, 0.4559, 0.7632], ["Si", 0.0637, 0.6747, 0.647], ["O", 0.1379, 0.3301, 0.9649], ["N", 0.5024, 0.5225, 0.6248], ["O", 0.33, 0.2756, 0.6866], ["Si", 0.9818, 0.2985, 0.9507], ["Si", 0.6056, 0.137, 0.8443], ["O", 0.8744, 0.4553, 0.9122], ["N", 0.1138, 0.9693, 0.811], ["Si", 0.1151, 0.5433, 0.8052], ["O", 0.5418, 0.436, 0.9175], ["Al", 0.1769, 0.166, 0.8006], ["Si", 0.7588, 0.5926, 0.7891], ["Si", 0.0112, 0.4242, 0.8958], ["Si", 0.8953, 0.8165, 0.9412], ["N", 0.6879, 0.2835, 0.6241], ["Si", 0.5063, 0.3439, 0.9481], ["N", 0.9627, 0.4462, 0.9636], ["O", 0.3521, 0.6958, 0.7447], ["Si", 0.2353, 0.0157, 0.9419], ["N", 0.7266, 0.7604, 0.9218], ["N", 0.0905, 0.497, 0.7674], ["Si", 0.7035, 0.3422, 0.6825], ["O", 0.7915, 0.6598, 0.7189], ["Si", 0.6496, 0.0439, 0.7963], ["Si", 0.9711, 0.8338, 0.6355], ["O", 0.532, 0.4118, 0.7407]]}, "definitions": "The barrier for holes is the channel's valence edge less the insulator's, and that for electrons is the insulator's conduction edge less the channel's. By our own rule, the glass's valence edge passes over one filled level for every 20 anions, which in oxides usually puts it 0.2 to 0.7 eV under the highest, and with nitrogen can put it further. Its conduction edge passes over up to as many empty levels that are spread over fewer than ten atoms.", "run_times": ["r²SCAN and HSE06 on the channel's crystal (8 atoms): 8 s on 16 vCPUs (Intel Xeon).", "melt, quench and vibrations of the glass with PET-MAD, 6 runs (128 atoms): 2,176 to 3,354 s each on 4 vCPUs (AMD EPYC).", "r²SCAN relaxation of the glass in the DFT code, 6 runs (128 atoms): 141 to 323 s each on 16 vCPUs (Intel Xeon).", "levels of the glass in the DFT code, once with HSE06 and twice with dielectric-dependent PBE0, 6 runs (128 atoms): 265 to 355 s each on 16 vCPUs (Intel Xeon).", "melt and quench of the insulator on the channel with PET-MAD, 10 runs (303 atoms): 710 to 3,395 s each on 16 vCPUs (AMD EPYC, Intel Xeon).", "r²SCAN relaxation of the stack in the DFT code, 10 runs (399 atoms): 198 to 511 s each on 16 vCPUs (Intel Xeon)."]}